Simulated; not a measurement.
{"formula": "U2O2Cl4F", "space_group": "Cmmm", "property": "magnetic ground state among collinear orders", "method": {"name": "r²SCAN+U (U = 1 eV on uranium)", "program": "dft", "known_error": "On oxides and halides of Ce and uranium we have tested it on only two measured magnets, which are too few to give its error."}, "notes": ["The moments are spins alone, and a site's is that within a sphere whose radius is about 0.4 of its atom's shortest bond.", "The values with spin–orbit coupling rest on a further run, with no atom moved and the spins started along c. All the others leave it out. A small change in an actinide's spin doesn't show that the coupling matters little.", "The moments on uranium are the spins alone, without the orbital moment, which opposes the spin and is usually as large or larger. The real moments on uranium, and their order, may be quite different, or they may vanish.", "In our tests on UO₂, CeO₂ and CeF₃, the gap in r²SCAN+U was about 1 to 3 eV too narrow (against the measured gaps in Chen and Kaltsoyannis, J. Phys. Chem. C 126, 11426, 2022; Lukens et al., Chemical Science, 2023; and Itoh et al., Journal of Luminescence, 2009)."], "caution": "Some of these results are doubtful; see the notes after them.", "values": {"magnetic_order": "antiferromagnetic", "kind_of_order_is_decided_in_this_method": true, "net_moment_μB_per_formula_unit": 0.0, "site_moments_μB": {"U": [1.26, -1.26], "Cl": 0.0}, "with_spin_orbit": {"sizes_of_spin_moments_μB": {"U": 1.19}}, "without_it_on_the_same_k_points": {"sizes_of_spin_moments_μB": {"U": 1.26}}}, "structure": {"cell": {"a": 8.4, "b": 12.581, "c": 4.12}, "sites": [["U", "4i", 0, 0.184, 0], ["O", "4j", 0, 0.1826, 0.5], ["Cl", "8p", 0.1871, 0.3691, 0], ["F", "2a", 0, 0, 0]], "relaxed_in": "r²SCAN+U (U = 1 eV on uranium)", "starting_structure": "a calculated one, made by putting other elements into a structure from the Materials Project or the Crystallography Open Database and relaxing it with the learned potential PET-OMat"}, "ground_state": {"method": "r²SCAN+U", "program": "dft", "energy_above_hull_meV_per_atom": 35}, "notes_on_the_results": {"notes": ["By their coarse meshes of k-points, the list's energies can be several meV off.", "Spins are opposed in all of the U–U pairs at 4.12 Å and in half at 4.52 Å. The spins form (111) layers 1.3 to 2.2 Å apart, two up and two down. The pairs that O or F bridges at over 140° are U–O–U at 4.12 Å (179°), all opposed; and U–F–U at 4.63 Å (180°), all parallel.", "This is the lowest state found from 18 collinear starts. The list's distances and energies, per U, are from rougher runs with fewer k-points, on the structure relaxed from parallel spins. With the two compared states relaxed and with the full k-points, this state lies 8.4 meV per U below parallel spins. The order that is lowest in the list ends 0.2 meV per U above this one. The list leaves out further states, from +0.4 up.", "An order of the f orbitals shifts atoms by up to 0.04 Å, which is averaged out in the structure that is given.", "The electrons with a U may settle in several states, and this is the lowest that a search found in this cell. The orbitals with a U have less symmetry than the starting structure, and the atoms were free to follow. A run that starts from free atoms' orbitals, with high parallel spins, ends instead in a metal. That lies 49 meV per atom above the lowest state that a search of the orbitals finds, with both on a starting guess that a learned potential had relaxed and DFT hadn't."]}}